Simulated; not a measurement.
{"formula": "AlAsTe", "space_group": "P2_13", "property": "effective masses", "method": {"name": "r²SCAN without spin–orbit coupling or phonons, as the bare bands' conductivity masses, averaged over each edge's carriers at 300 K", "program": "The DFT code and BoltzTraP2 26.3.1", "known_error": "In our tests against HSE06 with spin–orbit coupling, r²SCAN's mean masses were 8% off for the electrons of 12 semiconductors and 13% off for the holes of nine, which were mostly too light."}, "notes": ["The distance to the next band is the least at one k-point, among the states within 0.1 eV of the edge.", "Spin–orbit coupling on its heavy atoms can change the masses markedly.", "Coordinates of k are in the reciprocal axes of the conventional cell."], "caution": "The crystal's structure or ground state is in some doubt; see the notes after the results.", "structure": {"cell": {"a": 6.513}, "sites": [["Al", "4a", 0.2771, 0.2771, 0.2771], ["As", "4a", 0.8648, 0.8648, 0.8648], ["Te", "4a", 0.635, 0.635, 0.635]], "relaxed_in": "r²SCAN", "starting_structure": "a calculated one from the Alexandria database"}, "values": {"electron_mass_mₑ": 0.3, "electron_density_of_states_mass_mₑ": 0.81, "effective_density_of_conduction_states_at_300_K_per_cm3": 1.8e+19, "conduction_bottom_at": "R", "distance_to_the_next_conduction_band_eV": 0.0, "hole_mass_mₑ": 0.34, "hole_density_of_states_mass_mₑ": 2.0, "effective_density_of_valence_states_at_300_K_per_cm3": 6.9e+19, "valence_top_at": "near k = (0.43, 0, 0)", "distance_to_the_next_valence_band_eV": 0.0}, "ground_state": {"method": "r²SCAN", "program": "dft", "energy_above_hull_meV_per_atom": 92, "magnetic_order": "none"}, "notes_on_the_results": {"notes": ["Four bands meet at the conduction bottom, to within 5 meV.", "The remaining notes are on the crystal's structure and ground state.", "Without spin–orbit coupling, a narrow gap in r²SCAN of a compound of Sb, Te, Hg or Tl can be too wide as well as too narrow."]}, "run_times": {"this_property": ["r²SCAN single point with band energies, 2 runs (12 atoms, 5×5×5 k-mesh): 11 s (bands at 2 k-points) and 16 s (bands at 22 k-points) on 4 vCPUs (AMD EPYC).", "r²SCAN single point with band energies, 5 runs (12 atoms, 5×5×5 k-mesh): from 16 s (bands at 101 k-points) to 24 s (bands at 320 k-points) on 16 vCPUs (AMD EPYC), summing to 96 s.", "BoltzTraP2, band interpolation and Boltzmann transport (12 atoms, 6 bands, 583 irreducible k-points): 18 s on 4 vCPUs (AMD EPYC).", "Together these used 29 vCPU-minutes."]}}